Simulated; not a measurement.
{"formula": "Ca4RhIn", "space_group": "C2/c", "property": "Bader charges", "method": {"name": "r²SCAN, with Bader's analysis of the density", "program": "our DFT code", "known_error": "In our tests on over 100 crystals, our DFT code's and VASP's mean charges of an element differed by 0.01 e in the median, and by about 0.3 e at most, in perchlorates, where our DFT code's match a calculation with all the electrons."}, "notes": ["Sites are numbered by element in the order of the structure's list, and are given only where an element's atoms differ by 0.05 e or more.", "A Bader charge is not an oxidation state: in a salt it's usually smaller, and in an alloy it also counts how the atoms share the space.", "Our own script averages the atoms' charges, and gives any maximum of the density on a bond between two like atoms of a non-metal or metalloid to those atoms.", "Electrons between the atoms, as in an electride, count as an atom's unless the density has a maximum there."], "structure": {"cell": {"a": 9.036, "b": 13.647, "c": 6.143, "beta": 109.87}, "sites": [["Ca", "8f", 0.1112, 0.1656, 0.0564], ["Ca", "8f", 0.2133, 0.4271, 0.3616], ["Rh", "4e", 0, 0.0016, 0.25], ["In", "4e", 0, 0.633, 0.25]], "relaxed_in": "r²SCAN", "starting_structure": "a calculated one from the Alexandria database"}, "values": {"mean_charges_e": {"Ca": 1.21, "Rh": -2.14, "In": -2.69}, "charges_of_unlike_sites_e": {"Ca1": 1.18, "Ca2": 1.23}, "mean_basin_volumes_Å3": {"Ca": 18.1, "Rh": 37.7, "In": 67.8}}, "ground_state": {"method": "r²SCAN", "program": "our DFT code", "energy_above_hull_meV_per_atom": 0, "magnetic_order": "none"}, "run_times": {"this_property": ["Our DFT code, r²SCAN single point with Bader charges (12 atoms, 288 k-points): 19 s on 16 vCPUs (AMD EPYC)."]}}